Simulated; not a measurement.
{"formula": "MnPd2Pt5", "space_group": "I4/mmm", "property": "magnetic moments under pressure", "method": {"name": "r²SCAN, from cells of slightly less and more volume with the shape and atoms relaxed, at 0 K", "program": "dft", "known_error": "In our tests of r²SCAN on three strongly magnetic metals, the net moment's fall with pressure was within 12% of the measured one in two of them, but three times too small in YFe₂, and in 29 crystals whose d ln m/d ln V was 1 or more, another meta-GGA found no magnetic order in half, and typically differed by a factor of two in the rest."}, "notes": ["The values leave out spin–orbit coupling.", "The remaining notes are on the crystal's structure and ground state.", "r²SCAN can give a metal moments that are too large, or that the real one lacks, and can choose the wrong order."], "structure": {"cell": {"a": 3.904, "c": 15.776}, "sites": [["Mn", "2a", 0, 0, 0], ["Pd", "4e", 0, 0, 0.2533], ["Pt", "2b", 0, 0, 0.5], ["Pt", "8g", 0, 0.5, 0.1224]], "relaxed_in": "r²SCAN", "starting_structure": "a guess, made by putting other elements into another crystal's structure, and relaxing or resizing it with learned potentials"}, "values": {"log_moment_slope_with_log_volume": 0.61, "hydrostatic_bulk_modulus_GPa": 224}, "ground_state": {"method": "r²SCAN", "program": "dft", "energy_above_hull_meV_per_atom": 0, "magnetic_order": "ferromagnetic"}, "notes_on_the_results": {"notes": ["With 2% less and more volume (steps of 0.02 in ln V), and the shape and atoms relaxed, in the same magnetic order, the pressure changes by +4.72 and −4.24 GPa, which is a bulk modulus of 224 GPa. Each 1% of volume changes a by 0.32% and c by 0.37%.", "The integral of the spin density's size, which is 0.72 μB per atom, changes by −1.19% when squeezed and by +1.26% when stretched, so d ln m/d ln V is 0.61. The net moment changes by −0.066 and +0.070 μB per formula unit."]}, "run_times": {"this_property": ["r²SCAN relaxation in a fixed cell, 5 runs (8 atoms, 800 k-points, spin-polarised): from 15 s (2 steps) to 24 s (3 steps) on 16 vCPUs (AMD EPYC), summing to 93 s."]}}